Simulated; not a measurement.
{"material": "amorphous Ga₀.₈Al₀.₂O₁.₅ on GaAs", "family": "amorphous insulators on silicon, germanium and other cubic channels", "design": {"channel": "GaAs", "host": "Ga", "guest": "Al", "share": 0.2, "nitrogen": 0}, "what": "one cell of amorphous Ga₀.₈Al₀.₂O₁.₅", "formula": "Al10Ga40O75", "method": "Quenched from the melt with the learned potential PET-MAD, which also gave the vibrations, and relaxed with its cell in r²SCAN (our DFT code). The gap with vibrations is from one snapshot, so its difference from the gap at rest is noisy. A gap is at Γ. It passes over one filled level for every 20 anions, and up to as many empty ones that are spread over fewer than ten atoms. The optical permittivity is from r²SCAN in VASP.", "check_against_measurements": {"summary": "This method failed its check, against internal photoemission from one group on 12 channels and photoemission from seven groups on silicon. Between channels, a change in the insulator's conduction edge over the channel's valence edge was 0.68 eV off (root mean square), where 0.5 was allowed and predicting no change gives 0.70. A change of insulator was 0.69 eV off for electrons, against 0.64, and 0.87 for holes, against 0.92. Without silica, both were about twice as far off as predicting no change. Against internal photoemission, the conduction edges of insulators other than silica lay 0.5 eV too low on silicon, on average, and 0.5 eV too high on germanium. Barriers for holes were 0.7 eV too high on average, and Al₂O₃'s and HfO₂'s on silicon 0.9 to 2.3 eV too high. Nine of the alloy channels weren't compared, SiGe among them. The channel's gap, which the barrier for electrons subtracts, is unchecked, as are the density, the permittivity and the bonds.", "properties": {}}, "caveats": ["By our own rule, a cell is partly crystallised if its cations' strongest Bragg peak is over half a perfect crystal's. Glassy ones have 0.15 to 0.4 of it, and some lie between.", "The hybrid's gaps of these glasses can miss those of real films by about 2 eV either way. Silica's is 9.9 eV against a measured 8.9 (Afanas'ev and Stesmans, 2000)."], "quench_ps": 13.8, "partly_crystallised": false, "density_g_cm3": 4.467, "optical_permittivity_zz": 3.155, "gap_ev": {"r2scan": 2.724, "hse06": 3.884, "dielectric_dependent_pbe0": 5.303, "dielectric_dependent_pbe0_with_vibrations": 5.16}, "cations": {"Al": {"anions_around": 4.4, "median_bond_angstrom": 1.785}, "Ga": {"anions_around": 4.425, "median_bond_angstrom": 1.88}}, "largest_force_left_ev_angstrom": 0.025, "structure_from_learned_potential": {"lattice_angstrom": [[11.663, 0.0, 0.0], [0.0, 11.663, 0.0], [0.0, 0.0, 11.663]], "sites_fractional": [["Ga", 0.0188, 0.6849, 0.4601], ["O", 0.2722, 0.6679, 0.2469], ["O", 0.8764, 0.5566, 0.9785], ["O", 0.6602, 0.2392, 0.9634], ["O", 0.6922, 0.8697, 0.3969], ["O", 0.2535, 0.0637, 0.8039], ["O", 0.7708, 0.3268, 0.4055], ["Ga", 0.0893, 0.9311, 0.3397], ["O", 0.0607, 0.8993, 0.1937], ["O", 0.5125, 0.5188, 0.6356], ["O", 0.9107, 0.5296, 0.458], ["O", 0.4625, 0.373, 0.028], ["O", 0.0685, 0.4024, 0.5593], ["O", 0.1308, 0.8046, 0.4177], ["Ga", 0.364, 0.1883, 0.8099], ["O", 0.9234, 0.7577, 0.8324], ["Ga", 0.0931, 0.7799, 0.8513], ["Ga", 0.2775, 0.7099, 0.4042], ["Ga", 0.447, 0.4938, 0.3], ["Ga", 0.8467, 0.557, 0.6099], ["O", 0.5016, 0.1269, 0.8194], ["Ga", 0.815, 0.2297, 0.9843], ["Ga", 0.1942, 0.4708, 0.4828], ["Al", 0.4675, 0.5343, 0.0109], ["Ga", 0.5305, 0.9396, 0.0774], ["Ga", 0.5813, 0.1141, 0.501], ["Ga", 0.8383, 0.858, 0.322], ["O", 0.5531, 0.9777, 0.5785], ["O", 0.3327, 0.4101, 0.2215], ["Al", 0.0398, 0.2688, 0.8604], ["Ga", 0.0903, 0.231, 0.5702], ["Ga", 0.438, 0.8688, 0.5566], ["O", 0.9599, 0.5361, 0.7372], ["O", 0.9207, 0.0065, 0.7658], ["Ga", 0.4302, 0.3063, 0.5404], ["Ga", 0.555, 0.165, 0.2287], ["Al", 0.1565, 0.8879, 0.0859], ["O", 0.4104, 0.8235, 0.4054], ["O", 0.0853, 0.8612, 0.7116], ["O", 0.095, 0.6397, 0.9298], ["Ga", 0.6686, 0.8677, 0.552], ["O", 0.8375, 0.3891, 0.6087], ["Al", 0.6044, 0.3456, 0.0554], ["O", 0.8922, 0.7146, 0.351], ["Ga", 0.8631, 0.1136, 0.4152], ["O", 0.4549, 0.9352, 0.9477], ["Al", 0.7844, 0.4937, 0.0823], ["O", 0.9614, 0.3284, 0.3209], ["O", 0.3962, 0.1583, 0.495], ["O", 0.6483, 0.4865, 0.0208], ["Ga", 0.337, 0.3056, 0.0971], ["Ga", 0.3777, 0.4646, 0.7107], ["O", 0.176, 0.2461, 0.4263], ["Al", 0.2567, 0.122, 0.4591], ["Al", 0.8742, 0.6153, 0.8368], ["O", 0.6948, 0.5283, 0.5062], ["O", 0.2233, 0.0318, 0.34], ["O", 0.2329, 0.0208, 0.0818], ["O", 0.4038, 0.1723, 0.1762], ["Ga", 0.7778, 0.0357, 0.1555], ["O", 0.7922, 0.8867, 0.1787], ["O", 0.1684, 0.6247, 0.5006], ["Ga", 0.7952, 0.0466, 0.6759], ["Ga", 0.7806, 0.5925, 0.3617], ["O", 0.2915, 0.2342, 0.9517], ["O", 0.1656, 0.0822, 0.5745], ["O", 0.498, 0.8344, 0.1888], ["O", 0.0999, 0.2737, 0.7247], ["Ga", 0.5458, 0.61, 0.5033], ["Al", 0.6511, 0.3798, 0.4754], ["O", 0.2747, 0.7994, 0.0651], ["O", 0.233, 0.5146, 0.7559], ["O", 0.6375, 0.2949, 0.1938], ["O", 0.8894, 0.282, 0.8544], ["O", 0.9382, 0.9695, 0.3921], ["Ga", 0.2004, 0.9691, 0.6821], ["O", 0.4826, 0.576, 0.17], ["O", 0.0566, 0.1426, 0.9376], ["Al", 0.9156, 0.3669, 0.4692], ["O", 0.1581, 0.4674, 0.3339], ["Ga", 0.5589, 0.8003, 0.3313], ["O", 0.5788, 0.0825, 0.3518], ["O", 0.3019, 0.5356, 0.0258], ["Ga", 0.245, 0.5957, 0.8941], ["O", 0.3084, 0.8772, 0.6278], ["O", 0.0744, 0.9048, 0.9545], ["O", 0.7874, 0.5006, 0.2322], ["Ga", 0.3711, 0.8069, 0.9319], ["O", 0.0801, 0.4825, 0.1388], ["Ga", 0.1132, 0.324, 0.2885], ["O", 0.0813, 0.4063, 0.8956], ["O", 0.518, 0.3947, 0.4021], ["Ga", 0.2211, 0.5262, 0.1893], ["O", 0.5893, 0.2652, 0.5592], ["O", 0.4013, 0.3062, 0.7136], ["Ga", 0.961, 0.0137, 0.9174], ["O", 0.7748, 0.888, 0.6621], ["O", 0.6208, 0.0568, 0.1203], ["O", 0.7521, 0.0772, 0.5246], ["O", 0.9177, 0.7136, 0.5852], ["O", 0.4627, 0.6938, 0.9945], ["O", 0.944, 0.2103, 0.514], ["O", 0.8223, 0.146, 0.262], ["O", 0.653, 0.3664, 0.7798], ["Ga", 0.393, 0.7116, 0.1449], ["Ga", 0.2608, 0.1096, 0.2083], ["O", 0.3185, 0.4168, 0.5562], ["Ga", 0.6053, 0.5181, 0.768], ["Ga", 0.2079, 0.1008, 0.9517], ["O", 0.6237, 0.6574, 0.356], ["Al", 0.6076, 0.2235, 0.8203], ["O", 0.8402, 0.3443, 0.0892], ["O", 0.4046, 0.5965, 0.4206], ["O", 0.4677, 0.5215, 0.8486], ["Ga", 0.0315, 0.512, 1.0], ["O", 0.7469, 0.5919, 0.752], ["O", 0.8482, 0.0769, 0.0138], ["Ga", 0.7942, 0.3121, 0.7305], ["Ga", 0.8096, 0.3191, 0.2499], ["Ga", 0.0898, 0.4444, 0.7244], ["O", 0.1847, 0.2432, 0.1712], ["O", 0.7289, 0.1658, 0.747], ["Ga", 0.9248, 0.8343, 0.6925], ["O", 0.5575, 0.7546, 0.5779], ["O", 0.2613, 0.7477, 0.8372]]}, "structure_after_r2scan": {"lattice_angstrom": [[11.388, -0.049, -0.122], [-0.049, 11.792, -0.124], [-0.122, -0.124, 11.792]], "sites_fractional": [["Ga", 0.0135, 0.6859, 0.4613], ["O", 0.2684, 0.6674, 0.245], ["O", 0.877, 0.5564, 0.9761], ["O", 0.661, 0.2386, 0.9613], ["O", 0.6893, 0.8667, 0.3944], ["O", 0.2502, 0.0637, 0.8039], ["O", 0.7685, 0.3329, 0.4022], ["Ga", 0.0888, 0.9267, 0.3349], ["O", 0.0622, 0.8958, 0.1889], ["O", 0.5074, 0.5245, 0.6425], ["O", 0.9077, 0.5311, 0.4584], ["O", 0.461, 0.3713, 0.0303], ["O", 0.0664, 0.4028, 0.5578], ["O", 0.1273, 0.8029, 0.4138], ["Ga", 0.359, 0.1919, 0.8096], ["O", 0.9233, 0.7577, 0.8309], ["Ga", 0.097, 0.7809, 0.8498], ["Ga", 0.273, 0.7094, 0.4013], ["Ga", 0.449, 0.4941, 0.3023], ["Ga", 0.8394, 0.5572, 0.6098], ["O", 0.4976, 0.1276, 0.8159], ["Ga", 0.8201, 0.2303, 0.9828], ["Ga", 0.1924, 0.4762, 0.4843], ["Al", 0.4713, 0.5303, 0.0149], ["Ga", 0.543, 0.9292, 0.0869], ["Ga", 0.5777, 0.1163, 0.5009], ["Ga", 0.8338, 0.8566, 0.3176], ["O", 0.5508, 0.979, 0.5722], ["O", 0.3316, 0.4107, 0.2188], ["Al", 0.0463, 0.2701, 0.8603], ["Ga", 0.0915, 0.2332, 0.5693], ["Ga", 0.4348, 0.8682, 0.5549], ["O", 0.9571, 0.5366, 0.7353], ["O", 0.9252, 0.0126, 0.7667], ["Ga", 0.4284, 0.3071, 0.5401], ["Ga", 0.5597, 0.1659, 0.2293], ["Al", 0.16, 0.8879, 0.0835], ["O", 0.4054, 0.82, 0.4043], ["O", 0.0842, 0.8601, 0.7117], ["O", 0.0968, 0.6419, 0.9255], ["Ga", 0.6692, 0.8716, 0.5477], ["O", 0.8309, 0.3883, 0.6061], ["Al", 0.6066, 0.3432, 0.0549], ["O", 0.8896, 0.7158, 0.3488], ["Ga", 0.8611, 0.112, 0.4138], ["O", 0.4737, 0.9266, 0.9523], ["Al", 0.7897, 0.4938, 0.082], ["O", 0.9628, 0.3321, 0.3227], ["O", 0.3983, 0.1578, 0.4947], ["O", 0.6475, 0.4845, 0.0228], ["Ga", 0.3363, 0.303, 0.0993], ["Ga", 0.3743, 0.4622, 0.7118], ["O", 0.1773, 0.2424, 0.4278], ["Al", 0.2553, 0.1179, 0.4597], ["Al", 0.8749, 0.6157, 0.8375], ["O", 0.691, 0.5299, 0.5156], ["O", 0.2226, 0.0306, 0.3382], ["O", 0.2372, 0.0203, 0.0824], ["O", 0.4043, 0.1762, 0.1805], ["Ga", 0.7843, 0.0381, 0.1544], ["O", 0.787, 0.8889, 0.1755], ["O", 0.1651, 0.6275, 0.5003], ["Ga", 0.7987, 0.0494, 0.675], ["Ga", 0.7803, 0.5914, 0.3595], ["O", 0.2893, 0.2329, 0.9528], ["O", 0.1641, 0.0835, 0.5745], ["O", 0.4998, 0.8277, 0.1929], ["O", 0.0996, 0.2761, 0.7231], ["Ga", 0.5421, 0.6091, 0.5105], ["Al", 0.6531, 0.3813, 0.4814], ["O", 0.2794, 0.7999, 0.0632], ["O", 0.2306, 0.5185, 0.7533], ["O", 0.6402, 0.2952, 0.1921], ["O", 0.8916, 0.2829, 0.8543], ["O", 0.937, 0.9692, 0.3863], ["Ga", 0.1963, 0.9712, 0.681], ["O", 0.4841, 0.5743, 0.174], ["O", 0.0591, 0.1462, 0.9375], ["Al", 0.9157, 0.3688, 0.469], ["O", 0.161, 0.4647, 0.3353], ["Ga", 0.5544, 0.7898, 0.3344], ["O", 0.5864, 0.0895, 0.3524], ["O", 0.3017, 0.5405, 0.0269], ["Ga", 0.2508, 0.5972, 0.8925], ["O", 0.3028, 0.8799, 0.6226], ["O", 0.0786, 0.9083, 0.9515], ["O", 0.7893, 0.5015, 0.2304], ["Ga", 0.3822, 0.8031, 0.9348], ["O", 0.0739, 0.4861, 0.1369], ["Ga", 0.1171, 0.3198, 0.2938], ["O", 0.0854, 0.4091, 0.8931], ["O", 0.5161, 0.3958, 0.4063], ["Ga", 0.2176, 0.5244, 0.192], ["O", 0.5904, 0.2678, 0.5608], ["O", 0.3955, 0.3055, 0.713], ["Ga", 0.9629, 0.0169, 0.9167], ["O", 0.7746, 0.8923, 0.6615], ["O", 0.6228, 0.0574, 0.1232], ["O", 0.7538, 0.0747, 0.5246], ["O", 0.9113, 0.7125, 0.5848], ["O", 0.4702, 0.6888, 0.9985], ["O", 0.9423, 0.213, 0.5105], ["O", 0.827, 0.148, 0.2622], ["O", 0.6521, 0.3663, 0.7816], ["Ga", 0.3909, 0.7051, 0.1428], ["Ga", 0.2609, 0.1092, 0.2102], ["O", 0.3157, 0.4158, 0.5575], ["Ga", 0.6032, 0.5165, 0.7737], ["Ga", 0.2111, 0.0959, 0.9528], ["O", 0.6217, 0.6504, 0.3604], ["Al", 0.6073, 0.2232, 0.8186], ["O", 0.8416, 0.3453, 0.0887], ["O", 0.3997, 0.5944, 0.4223], ["O", 0.4641, 0.5165, 0.8533], ["Ga", 0.0368, 0.5157, 0.9962], ["O", 0.7431, 0.5936, 0.7551], ["O", 0.8514, 0.0791, 0.0148], ["Ga", 0.7945, 0.3136, 0.7291], ["Ga", 0.8101, 0.3219, 0.2492], ["Ga", 0.0868, 0.4441, 0.7237], ["O", 0.181, 0.2394, 0.1744], ["O", 0.7278, 0.1679, 0.742], ["Ga", 0.9214, 0.8307, 0.6931], ["O", 0.5568, 0.7574, 0.575], ["O", 0.2679, 0.7473, 0.837]]}, "run_times": ["r²SCAN and HSE06 on the channel's crystal in our DFT code (8 atoms): 46 s on 16 vCPUs (Intel Xeon).", "melt, quench and vibrations of the glass with PET-MAD, 6 runs (125 atoms): 2,249 to 2,821 s each on 4 vCPUs (AMD EPYC).", "r²SCAN relaxation of the glass in our DFT code, 6 runs (125 atoms): 115 to 425 s each on 16 vCPUs (AMD EPYC, Intel Xeon).", "levels of the glass in our DFT code, once with HSE06 and twice with dielectric-dependent PBE0, 6 runs (125 atoms): 427 to 849 s each on 16 vCPUs (AMD EPYC, Intel Xeon).", "melt and quench of the insulator on the channel with PET-MAD, 10 runs (250 atoms): 1,284 to 1,690 s each on 16 vCPUs (AMD EPYC).", "r²SCAN relaxation of the stack in our DFT code, 10 runs (250 atoms): 217 to 850 s each on 16 vCPUs (AMD EPYC, Intel Xeon)."]}